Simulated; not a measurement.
{"material": "amorphous SiO₂/largely crystalline HfO₂ with an oxide layer of 75% Yb and 25% Ta", "family": "dipole layers between amorphous silica and largely crystalline hafnia", "design": {"dopant": "Yb", "codopant": "Ta", "share": 25}, "added_cations_1e14_per_cm2": {"Ta": 1.81, "Yb": 5.44}, "method": "Learned potentials made this structure. NEP89 quenched the two films, and PET-MAD relaxed them, and then, with every mass set to 25 u, melted the middle of the stack at 5000 K, held it at 3200 K for 4.5 ps, cooled it to 1400 K in 9 ps and then to 100 K, and relaxed it. r²SCAN in VASP at 420 eV (PAW, Γ point, dipole correction) then relaxed it for up to 12 steps, towards 0.12 eV/Å. Atoms tagged 0 stayed where the potentials put them, and those tagged 2 moved as one body. A threshold shift is the vacuum step of a blank, which is the same stack with a layer of HfO₂, less this stack's. The learned potential is poor for open 4f shells, so it melted Lu in place of Yb, and only the DFT relaxation tells the two apart. There Yb is trivalent, with its 4f electrons held in the core, so their levels are left out of the gap. Our DFT code has no PAW file of Eu, Gd or Yb with 4f in the core, so VASP calculated these cells. The undoped ones are our DFT code's.", "check_against_measurements": "This method missed its check: for six elements, differences between mean shifts were 0.32 V off, where 0.25 was allowed and predicting no change gives 0.44. That supports a large change's direction, and not its size. The other quantities are unchecked. No measured shift was compared for Yb.", "limits": "There is no silicon channel, gate metal or fixed charge, and the layer was put at the interface by hand. The potentials have no explicit long-range electrostatics. PET-MAD's energies favour large dipoles more than r²SCAN's do, so it probably exaggerates differences between layers. The slab's free faces can set its gap. The melt's height is fixed by an assumed volume for each oxide, which the added thickness mostly repeats.", "note": "This is one small glass. Its step scatters from glass to glass by 0.6 to 1.2 V, depending on the layer, so only the mean of many is a prediction. A state's shares are of its weight inside VASP's PAW spheres, and another division would give other shares.", "zero_of_the_shifts": "The blank only adds HfO₂ to HfO₂, which should shift nothing, yet its vacuum step lies 0.26 ± 0.05 V from that of the stack with no layer, for an unknown cause. So the zero of these shifts is unsure by about that much, and those from the blank were mostly more negative than the measured ones.", "threshold_shift_of_all_cells_V": {"mean": 0.003, "standard_error": 0.075, "cells": 128, "mean_from_the_stack_with_no_layer": 0.268}, "r2SCAN": {"vacuum_step_hafnia_less_silica_eV": -2.027, "slab_gap_eV": 3.134, "highest_filled_state_shares": {"O": 0.9, "Si": 0.0, "Hf": 0.01, "Yb": 0.08, "Ta": 0.0}, "lowest_empty_state_shares": {"O": 0.21, "Si": 0.0, "Hf": 0.76, "Yb": 0.0, "Ta": 0.03}, "threshold_shift_V": 1.259, "largest_force_left_eV_per_angstrom": 0.235, "dopants": {"Ta": {"effective_coordination_number": 4.99, "oxygen_bond_angstrom": 1.946, "share_of_its_oxygens_on_Si": 0.1, "share_of_its_oxygens_on_Hf": 0.8}, "Yb": {"effective_coordination_number": 5.69, "oxygen_bond_angstrom": 2.236, "share_of_its_oxygens_on_Si": 0.64, "share_of_its_oxygens_on_Hf": 0.56}}, "Si_O_Si_bridges": 38, "oxygens_on_one_Si": 20, "O_O_bonds": 0}, "structure_from_the_learned_potentials": {"cell_angstrom": [10.5, 10.5, 29.0], "elements": "O Si Si O O Si Si O O Si O O O O O O Si Si O O O O O Si O O O O O Si O O Si Si Si O O O O O Si O Si O O Si O Si O O O O O O Si Si Si O Si O Si O O O O O Si Si Si O O O O O Hf O O O O O Hf O Hf O Hf O O O O Hf O O O O O Hf O Hf Hf O Hf O O Hf Hf O O O O Hf O O Hf O O Hf Hf O Hf Hf O Hf Hf O O O Hf O O O O Hf O Hf O O Hf Hf O O O O O O O O Yb Ta O Yb O O Yb Ta O O O O Yb O Yb O O Yb O O", "tags": "1000100101101101111100110000111110100111001011001001100111001011001001112222122121212212112222211222212112121122122112121111112121122112221111111111111111111111111111", "positions_angstrom": [[1.333, 3.583, 10.619], [0.858, 0.258, 6.44], [0.683, 7.931, 6.092], [0.767, 7.976, 7.722], [0.569, 0.003, 11.802], [5.648, 7.048, 6.346], [1.409, 3.101, 6.505], [4.109, 7.004, 13.904], [6.904, 7.275, 5.294], [4.218, 2.316, 11.574], [0.91, 2.373, 12.978], [8.52, 2.298, 7.967], [4.41, 0.831, 12.138], [4.613, 0.884, 15.035], [2.857, 6.079, 7.812], [9.938, 0.364, 13.961], [2.851, 8.125, 10.97], [6.58, 7.14, 10.003], [7.732, 10.275, 14.849], [6.625, 6.728, 17.665], [10.346, 3.455, 6.247], [1.143, 9.414, 5.558], [3.24, 3.373, 12.393], [0.821, 0.772, 13.234], [4.306, 6.373, 5.691], [8.108, 4.556, 6.746], [7.948, 8.412, 7.379], [8.141, 2.042, 5.494], [5.711, 2.985, 11.663], [7.512, 2.473, 9.32], [8.303, 9.92, 11.642], [2.739, 6.584, 10.441], [3.347, 7.396, 15.242], [8.178, 8.204, 5.758], [8.535, 1.087, 14.368], [1.36, 10.481, 7.963], [1.685, 6.778, 5.564], [3.407, 2.029, 10.144], [6.511, 8.794, 9.407], [9.602, 7.315, 14.634], [8.206, 0.493, 6.048], [6.148, 6.028, 7.495], [7.326, 3.098, 12.123], [6.993, 0.261, 7.143], [4.265, 8.815, 11.249], [8.293, 9.187, 18.382], [1.627, 2.932, 8.092], [8.802, 3.104, 6.571], [2.101, 8.958, 9.827], [5.395, 8.51, 7.076], [6.852, 3.969, 8.997], [7.467, 4.545, 12.747], [5.098, 6.516, 9.649], [9.749, 0.4, 6.562], [2.838, 5.842, 6.218], [2.447, 3.18, 9.495], [9.837, 9.522, 11.292], [10.046, 9.356, 9.686], [6.639, 9.308, 7.811], [1.596, 1.596, 5.872], [1.621, 3.639, 12.234], [2.412, 4.269, 5.932], [6.768, 7.224, 11.604], [6.583, 1.194, 9.616], [9.667, 7.594, 5.569], [8.064, 9.692, 5.053], [3.631, 5.92, 9.263], [0.899, 9.18, 8.813], [7.376, 5.182, 8.063], [7.79, 6.31, 9.233], [1.106, 5.065, 12.835], [3.592, 4.327, 9.386], [4.58, 6.646, 22.136], [4.25, 8.396, 23.947], [3.101, 10.146, 23.521], [7.059, 4.896, 23.9], [6.929, 6.945, 14.653], [9.503, 8.399, 23.944], [7.101, 10.149, 21.941], [8.062, 4.621, 16.398], [0.438, 1.396, 22.414], [0.494, 1.41, 20.328], [5.694, 4.895, 22.422], [1.787, 6.431, 18.899], [3.104, 3.146, 23.518], [1.806, 4.901, 23.897], [2.009, 0.214, 14.224], [7.107, 6.64, 21.939], [6.423, 1.926, 16.55], [2.793, 0.432, 16.321], [4.577, 3.146, 22.128], [4.576, 10.149, 22.136], [9.828, 6.65, 22.131], [1.805, 1.396, 23.887], [9.502, 4.901, 23.947], [8.185, 2.873, 17.12], [3.06, 9.316, 19.576], [8.357, 6.646, 23.524], [5.692, 1.398, 22.425], [9.5, 1.392, 23.942], [8.356, 3.147, 23.529], [1.695, 7.466, 15.014], [1.852, 3.15, 21.934], [10.12, 6.592, 19.438], [0.666, 6.96, 13.267], [7.108, 3.147, 21.942], [1.603, 4.213, 17.614], [9.828, 3.15, 22.138], [7.172, 2.954, 19.016], [1.321, 3.0, 19.25], [9.822, 10.146, 22.126], [7.061, 8.396, 23.892], [8.011, 6.563, 16.253], [1.852, 10.143, 21.933], [1.856, 6.646, 21.934], [5.144, 3.25, 19.464], [8.687, 3.603, 20.179], [4.246, 1.401, 23.946], [2.903, 7.425, 20.178], [3.104, 6.645, 23.522], [2.092, 8.153, 12.42], [4.993, 10.106, 19.4], [1.042, 10.244, 19.233], [0.188, 4.707, 20.289], [9.702, 2.981, 18.579], [5.139, 4.037, 14.58], [0.443, 4.9, 22.419], [9.917, 8.07, 12.099], [1.809, 8.398, 23.891], [9.949, 6.666, 17.497], [5.523, 8.33, 20.295], [8.355, 10.146, 23.523], [7.058, 1.4, 23.901], [6.551, 6.663, 19.589], [4.394, 0.16, 17.596], [4.248, 4.892, 23.941], [0.442, 8.4, 22.416], [5.69, 8.397, 22.422], [0.675, 8.266, 20.223], [3.472, 6.296, 16.44], [5.838, 4.859, 20.353], [2.963, 2.429, 16.043], [8.432, 8.633, 16.836], [5.22, 1.388, 20.24], [1.425, 9.647, 17.22], [8.34, 7.946, 19.467], [3.92, 9.585, 13.323], [3.13, 5.198, 17.934], [9.004, 2.0, 15.606], [6.122, 10.215, 11.152], [8.343, 5.463, 19.734], [8.226, 2.779, 10.783], [7.858, 8.455, 13.307], [4.798, 2.728, 15.772], [4.254, 6.401, 19.133], [9.607, 10.09, 18.641], [1.985, 1.344, 18.286], [5.983, 9.406, 13.237], [0.095, 8.298, 16.292], [6.814, 9.915, 18.35], [5.829, 5.735, 13.318], [7.717, 1.907, 13.218], [3.181, 3.856, 19.581], [6.022, 10.159, 16.067], [4.708, 3.875, 17.535], [3.838, 8.944, 15.6]]}, "structure_after_r2SCAN": {"cell_angstrom": [10.5, 10.5, 29.0], "elements": "O Si Si O O Si Si O O Si O O O O O O Si Si O O O O O Si O O O O O Si O O Si Si Si O O O O O Si O Si O O Si O Si O O O O O O Si Si Si O Si O Si O O O O O Si Si Si O O O O O Hf O O O O O Hf O Hf O Hf O O O O Hf O O O O O Hf O Hf Hf O Hf O O Hf Hf O O O O Hf O O Hf O O Hf Hf O Hf Hf O Hf Hf O O O Hf O O O O Hf O Hf O O Hf Hf O O O O O O O O Yb Ta O Yb O O Yb Ta O O O O Yb O Yb O O Yb O O", "tags": "1000100101101101111100110000111110100111001011001001100111001011001001112222122121212212112222211222212112121122122112121111112121122112221111111111111111111111111111", "positions_angstrom": [[1.359, 3.655, 10.574], [0.858, 0.258, 6.44], [0.683, 7.931, 6.092], [0.767, 7.976, 7.722], [0.55, 0.074, 11.663], [5.648, 7.048, 6.346], [1.409, 3.101, 6.505], [4.012, 6.964, 13.74], [6.904, 7.275, 5.294], [4.249, 2.357, 11.516], [0.877, 2.426, 12.893], [8.52, 2.298, 7.967], [4.486, 0.869, 12.06], [4.555, 0.891, 14.829], [2.857, 6.079, 7.812], [10.008, 0.348, 13.873], [2.862, 8.109, 10.94], [6.59, 7.162, 9.964], [7.852, 10.285, 14.737], [6.574, 6.669, 17.437], [10.346, 3.455, 6.247], [1.143, 9.414, 5.558], [3.244, 3.379, 12.348], [0.84, 0.822, 13.092], [4.306, 6.373, 5.691], [8.108, 4.556, 6.746], [7.948, 8.412, 7.379], [8.141, 2.042, 5.494], [5.73, 3.06, 11.622], [7.524, 2.482, 9.311], [8.286, 9.966, 11.604], [2.773, 6.56, 10.443], [3.25, 7.418, 15.064], [8.178, 8.204, 5.758], [8.616, 1.111, 14.264], [1.36, 10.481, 7.963], [1.685, 6.778, 5.564], [3.411, 2.036, 10.113], [6.515, 8.806, 9.397], [9.52, 7.371, 14.494], [8.206, 0.493, 6.048], [6.148, 6.028, 7.495], [7.357, 3.146, 12.078], [6.993, 0.261, 7.143], [4.271, 8.828, 11.21], [8.206, 9.186, 18.149], [1.627, 2.932, 8.092], [8.802, 3.104, 6.571], [2.109, 8.932, 9.8], [5.395, 8.51, 7.076], [6.852, 3.969, 8.997], [7.491, 4.599, 12.691], [5.117, 6.511, 9.646], [9.749, 0.4, 6.562], [2.838, 5.842, 6.218], [2.463, 3.195, 9.465], [9.813, 9.566, 11.224], [10.014, 9.362, 9.628], [6.639, 9.308, 7.811], [1.596, 1.596, 5.872], [1.628, 3.693, 12.186], [2.412, 4.269, 5.932], [6.777, 7.296, 11.561], [6.593, 1.204, 9.629], [9.667, 7.594, 5.569], [8.064, 9.692, 5.053], [3.651, 5.909, 9.243], [0.899, 9.18, 8.813], [7.376, 5.182, 8.063], [7.801, 6.316, 9.224], [1.126, 5.117, 12.797], [3.64, 4.317, 9.353], [4.489, 6.675, 21.84], [4.159, 8.424, 23.651], [3.01, 10.175, 23.225], [6.968, 4.925, 23.605], [6.871, 6.918, 14.487], [9.412, 8.428, 23.648], [7.011, 10.178, 21.646], [8.097, 4.62, 16.206], [0.347, 1.425, 22.119], [0.408, 1.389, 20.054], [5.604, 4.924, 22.127], [1.721, 6.445, 18.675], [3.014, 3.174, 23.223], [1.716, 4.93, 23.601], [2.039, 0.257, 14.046], [7.016, 6.669, 21.644], [6.431, 1.944, 16.271], [2.79, 0.471, 16.134], [4.487, 3.175, 21.832], [4.485, 10.177, 21.841], [9.738, 6.678, 21.836], [1.714, 1.425, 23.591], [9.411, 4.93, 23.652], [8.148, 2.876, 16.905], [3.009, 9.329, 19.304], [8.267, 6.675, 23.228], [5.602, 1.427, 22.13], [9.409, 1.421, 23.647], [8.265, 3.176, 23.234], [1.593, 7.58, 14.895], [1.761, 3.179, 21.639], [10.057, 6.634, 19.177], [0.636, 6.999, 13.187], [7.017, 3.175, 21.647], [1.483, 4.208, 17.4], [9.737, 3.179, 21.843], [7.095, 3.001, 18.76], [1.254, 2.995, 19.014], [9.731, 10.175, 21.83], [6.97, 8.424, 23.597], [7.996, 6.548, 16.045], [1.761, 10.172, 21.638], [1.766, 6.674, 21.639], [5.082, 3.266, 19.206], [8.605, 3.641, 19.91], [4.156, 1.429, 23.651], [2.865, 7.447, 19.907], [3.013, 6.674, 23.226], [2.059, 8.187, 12.358], [4.962, 10.136, 19.134], [1.036, 10.236, 18.968], [0.112, 4.733, 20.026], [9.633, 2.966, 18.37], [5.12, 4.062, 14.386], [0.352, 4.929, 22.124], [9.908, 8.121, 12.024], [1.718, 8.427, 23.596], [9.901, 6.837, 17.264], [5.431, 8.341, 20.026], [8.265, 10.174, 23.227], [6.967, 1.429, 23.606], [6.486, 6.67, 19.328], [4.408, 0.176, 17.344], [4.158, 4.921, 23.646], [0.351, 8.428, 22.12], [5.599, 8.426, 22.127], [0.6, 8.306, 19.968], [3.375, 6.291, 16.228], [5.758, 4.88, 20.087], [2.938, 2.452, 15.864], [8.197, 8.613, 16.608], [5.156, 1.417, 19.981], [1.443, 9.684, 16.997], [8.265, 7.968, 19.252], [3.866, 9.649, 13.211], [3.026, 5.191, 17.707], [9.128, 2.01, 15.495], [6.139, 10.228, 11.127], [8.285, 5.492, 19.45], [8.261, 2.807, 10.75], [7.855, 8.432, 13.221], [4.784, 2.743, 15.567], [4.179, 6.403, 18.889], [9.632, 9.972, 18.216], [1.984, 1.36, 18.094], [5.941, 9.428, 13.342], [-0.104, 8.589, 16.08], [6.799, 10.0, 18.218], [5.765, 5.75, 13.141], [7.758, 1.946, 13.159], [3.112, 3.859, 19.332], [5.989, 10.083, 15.67], [4.657, 3.889, 17.312], [3.798, 8.941, 15.419]]}, "run_times": ["melt and quench of 2 cells with the learned potential PET-MAD, 64 runs (166 atoms): 2,061 to 5,567 s each on 4 vCPUs (AMD EPYC, Intel Xeon).", "r²SCAN relaxation in VASP, 128 runs (166 atoms): 935 to 7,889 s each on 16 vCPUs (AMD EPYC, Intel Xeon).", "HSE06 single point in VASP, 4 runs (166 atoms): 1,552 to 1,945 s each on 16 vCPUs (AMD EPYC)."]}